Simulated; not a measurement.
{"formula": "RuO4", "space_group": "C2/c", "property": "core-level binding energy in X-ray photoemission", "of": {"line": "Ru 3d5/2"}, "method": {"name": "HSE06 without the valence electrons' spin–orbit coupling, with a core electron taken out of one atom in a supercell of 40 atoms, and the valence electrons relaxed (ΔSCF)", "program": "dft", "known_error": "In our tests without moments, this calculation in HSE06 put 15 measured lines of elements past Ti too low by 0.4 to 2.8 eV, so only differences between one element's crystals should be set against measurements."}, "notes": ["The hole leaves the supercell charged. The DFT code adds 0.76 eV for its periodic images, with the electrons' permittivity of 3.2 to 3.4 that it gives in r²SCAN.", "Counted from the valence band's top, an energy tells as much of that top as of the atom's charge, and a spectrum that is counted from the Fermi level would lie higher.", "The energies are the calculation's own, with no measured line to set their scale. In the supercell, the DFT code's search for a lower state of the electrons was off. Satellites, vibrations and surfaces are left out.", "The remaining notes are on the crystal's structure and ground state.", "In a crystal of molecules, the gap in r²SCAN+rVV10 was typically 35 to 45% narrower than by G₀W₀ in our tests."], "structure": {"cell": {"a": 9.104, "b": 4.285, "c": 8.239, "beta": 116.61}, "sites": [["Ru", "4e", 0, 0.2444, 0.25], ["O", "8f", 0.1188, 0.0171, 0.4272], ["O", "8f", 0.1197, 0.4715, 0.1918]], "relaxed_in": "r²SCAN+rVV10", "starting_structure": "a calculated one from the Materials Project"}, "values": {"binding_energy_from_the_valence_band_top_eV": 282.54, "counted_from": "the valence band's top"}, "ground_state": {"method": "r²SCAN+rVV10", "program": "dft", "energy_above_hull_meV_per_atom": 89, "magnetic_order": "none"}, "notes_on_the_results": {"notes": ["The same calculation in plain r²SCAN gives 284.40 eV. Part of that difference is the core's own, and alike in all of the element's crystals."]}, "run_times": {"this_property": ["HSE06 single point (10 atoms, 30 k-points): 8 s on 16 vCPUs (AMD EPYC).", "r²SCAN DFPT permittivity and Born charges with their ground state (10 atoms, 128 k-points, further k-points of its own for the field's response): 10 s on 16 vCPUs (AMD EPYC).", "pydefect, image-charge correction: 2 s on 4 vCPUs (AMD EPYC).", "HSE06 ΔSCF core-level binding energy from a ground state and a spin-polarised core-hole run (40 atoms, 8 k-points): 15 min on 16 vCPUs (AMD EPYC).", "r²SCAN+rVV10 single point (10 atoms, 32 k-points): 16 s on 4 vCPUs (Intel Xeon).", "r²SCAN single point (10 atoms, 32 k-points): 7 s on 4 vCPUs (AMD EPYC).", "r²SCAN ΔSCF core-level binding energy from a ground state and a spin-polarised core-hole run (40 atoms, 8 k-points): 27 s on 16 vCPUs (AMD EPYC).", "Together these used 4.3 vCPU-hours."]}}